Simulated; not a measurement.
{"material": "amorphous B₀.₅Ti₀.₅O₁.₅N₀.₁₇ on 4H-SiC", "family": "amorphous insulators on GaN and silicon carbide", "design": {"channel": "4H-SiC", "host": "B", "guest": "Ti", "share": 0.5, "nitrogen": 0.1}, "what": "one periodic stack of amorphous B₀.₅Ti₀.₅O₁.₅N₀.₁₇ and 4H-SiC(0001), with two interfaces", "formula": "Ti20B20C120H24N8O70Si120", "method": "Quenched from the melt with the learned potential PET-MAD, and partly relaxed in r²SCAN with the channel's inner planes held. The barriers use this stack's line-up, HSE06 edges for the channel, and dielectric-dependent PBE0 edges for the vibrating glass. The channel is two mirrored halves, whose backs are capped with hydrogen and face each other across a gap.", "check_against_measurements": {"summary": "Barriers for holes were compared with 18 photoemission values from three groups, mostly of simple oxides on GaN. A change of insulator within one group's values was 0.63 eV off, against 1.03 eV for predicting no change, but among the metal oxides alone it was hardly better than predicting no change. Barriers for electrons failed the same check (1.6 eV off, no better than no change), and oxynitrides, the interface's own dipole and the other properties are unchecked.", "properties": {"barrier for holes": {"bar": "missed, with an error in a change of 0.63 eV, where 0.5 was allowed and predicting no change gives 1.03", "least_change_taken_as_resolved": "0.65 eV"}}, "failed": {"barrier for electrons": "an error in a change of 1.63 eV, against a bar of 0.50 and 1.60 for predicting no change"}}, "known_limit": "Against 12 measured cases on GaN and SiC, ten of this method's conduction edges were within about 0.8 eV, as often high as low. MgO's was about 3 eV too low, and that of an oxide of Al and Ti 1.5 eV too high. So a change in the barrier for electrons between insulators was no better than predicting none.", "caveats": ["By our own rule, a cell is partly crystallised if its cations' strongest Bragg peak is over half a perfect crystal's. Glassy ones have 0.15 to 0.4 of it, and some lie between.", "The hybrid's gaps of these glasses can miss those of real films by about 2 eV either way. Silica's is 9.9 eV against a measured 8.9 (Afanas'ev and Stesmans, 2000), and MgO's barriers on GaN are 2.3 eV for holes and 0.1 for electrons, against a measured 1.2 and 2.8 (Supardan and colleagues, 2019)."], "quench_ps": 13.8, "partly_crystallised": false, "strongest_bragg_peak_of_the_cations": 0.175, "barriers_ev": {"electrons": 0.123, "holes": 1.814}, "r2scan_gap_at_one_k_point_ev": 1.75, "largest_force_left_ev_angstrom": 0.272, "structure_from_learned_potential": {"lattice_angstrom": [[9.228, 5.328, 0.0], [-9.228, 5.328, 0.0], [0.0, 0.0, 44.971]], "sites_fractional": [["Si", 0.0056, 0.5053, 0.6104], ["Si", 0.1622, 0.8365, 0.6096], ["Si", 0.9943, 0.0047, 0.6086], ["Si", 0.1625, 0.3332, 0.6083], ["Si", 0.3268, 0.6671, 0.6094], ["Si", 0.3264, 0.1693, 0.611], ["Si", 0.4967, 0.5073, 0.6092], ["Si", 0.6642, 0.8373, 0.6088], ["Si", 0.4947, 0.0023, 0.6092], ["Si", 0.6637, 0.3376, 0.61], ["Si", 0.8396, 0.6746, 0.6095], ["Si", 0.827, 0.1652, 0.6089], ["C", 0.1651, 0.6708, 0.5947], ["C", 0.3302, 0.0041, 0.5962], ["C", 0.164, 0.1684, 0.5948], ["C", 0.3286, 0.5013, 0.5949], ["C", 0.4957, 0.8344, 0.5955], ["C", 0.4961, 0.3367, 0.5969], ["C", 0.6684, 0.6708, 0.5961], ["C", 0.8276, 0.0012, 0.5942], ["C", 0.6625, 0.1694, 0.5958], ["C", 0.8347, 0.5027, 0.597], ["C", 0.9996, 0.8398, 0.5945], ["C", 0.9952, 0.3338, 0.5958], ["Si", 0.1663, 0.6673, 0.5533], ["Si", 0.3325, 0.0008, 0.5538], ["Si", 0.1666, 0.1667, 0.5532], ["Si", 0.3323, 0.5001, 0.5533], ["Si", 0.499, 0.8334, 0.5535], ["Si", 0.4989, 0.3337, 0.554], ["Si", 0.6674, 0.6677, 0.5537], ["Si", 0.8322, 0.9999, 0.5529], ["Si", 0.6659, 0.1671, 0.5535], ["Si", 0.834, 0.5005, 0.5541], ["Si", 0.0001, 0.8345, 0.5532], ["Si", 0.9991, 0.3335, 0.5535], ["C", 0.1667, 0.5, 0.5395], ["C", 0.3333, 0.8333, 0.5395], ["C", 0.1667, 1.0, 0.5395], ["C", 0.3333, 0.3333, 0.5395], ["C", 0.5, 0.6667, 0.5395], ["C", 0.5, 0.1667, 0.5395], ["C", 0.6667, 0.5, 0.5395], ["C", 0.8333, 0.8333, 0.5395], ["C", 0.6667, 1.0, 0.5395], ["C", 0.8333, 0.3333, 0.5395], ["C", 0.0, 0.6667, 0.5395], ["C", 0.0, 0.1667, 0.5395], ["Si", 0.1667, 0.5, 0.4974], ["Si", 0.3333, 0.8333, 0.4974], ["Si", 0.1667, 1.0, 0.4974], ["Si", 0.3333, 0.3333, 0.4974], ["Si", 0.5, 0.6667, 0.4974], ["Si", 0.5, 0.1667, 0.4974], ["Si", 0.6667, 0.5, 0.4974], ["Si", 0.8333, 0.8333, 0.4974], ["Si", 0.6667, 1.0, 0.4974], ["Si", 0.8333, 0.3333, 0.4974], ["Si", 0.0, 0.6667, 0.4974], ["Si", 0.0, 0.1667, 0.4974], ["C", 0.1667, 0.6667, 0.4834], ["C", 0.3333, 0.0, 0.4834], ["C", 0.1667, 0.1667, 0.4834], ["C", 0.3333, 0.5, 0.4834], ["C", 0.5, 0.8333, 0.4834], ["C", 0.5, 0.3333, 0.4834], ["C", 0.6667, 0.6667, 0.4834], ["C", 0.8333, 0.0, 0.4834], ["C", 0.6667, 0.1667, 0.4834], ["C", 0.8333, 0.5, 0.4834], ["C", 0.0, 0.8333, 0.4834], ["C", 0.0, 0.3333, 0.4834], ["Si", 0.1667, 0.6667, 0.4414], ["Si", 0.3333, 0.0, 0.4414], ["Si", 0.1667, 0.1667, 0.4414], ["Si", 0.3333, 0.5, 0.4414], ["Si", 0.5, 0.8333, 0.4414], ["Si", 0.5, 0.3333, 0.4414], ["Si", 0.6667, 0.6667, 0.4414], ["Si", 0.8333, 0.0, 0.4414], ["Si", 0.6667, 0.1667, 0.4414], ["Si", 0.8333, 0.5, 0.4414], ["Si", 0.0, 0.8333, 0.4414], ["Si", 0.0, 0.3333, 0.4414], ["C", 1.0, 0.5, 0.4275], ["C", 0.1667, 0.8333, 0.4275], ["C", 0.0, 0.0, 0.4275], ["C", 0.1667, 0.3333, 0.4275], ["C", 0.3333, 0.6667, 0.4275], ["C", 0.3333, 0.1667, 0.4275], ["C", 0.5, 0.5, 0.4275], ["C", 0.6667, 0.8333, 0.4275], ["C", 0.5, 1.0, 0.4275], ["C", 0.6667, 0.3333, 0.4275], ["C", 0.8333, 0.6667, 0.4275], ["C", 0.8333, 0.1667, 0.4275], ["Si", 1.0, 0.5, 0.3854], ["Si", 0.1667, 0.8333, 0.3854], ["Si", 0.0, 0.0, 0.3854], ["Si", 0.1667, 0.3333, 0.3854], ["Si", 0.3333, 0.6667, 0.3854], ["Si", 0.3333, 0.1667, 0.3854], ["Si", 0.5, 0.5, 0.3854], ["Si", 0.6667, 0.8333, 0.3854], ["Si", 0.5, 1.0, 0.3854], ["Si", 0.6667, 0.3333, 0.3854], ["Si", 0.8333, 0.6667, 0.3854], ["Si", 0.8333, 0.1667, 0.3854], ["C", 0.1667, 0.6667, 0.3714], ["C", 0.3333, 0.0, 0.3714], ["C", 0.1667, 0.1667, 0.3714], ["C", 0.3333, 0.5, 0.3714], ["C", 0.5, 0.8333, 0.3714], ["C", 0.5, 0.3333, 0.3714], ["C", 0.6667, 0.6667, 0.3714], ["C", 0.8333, 0.0, 0.3714], ["C", 0.6667, 0.1667, 0.3714], ["C", 0.8333, 0.5, 0.3714], ["C", 0.0, 0.8333, 0.3714], ["C", 0.0, 0.3333, 0.3714], ["H", 0.1667, 0.6667, 0.3476], ["H", 0.3333, 0.0, 0.3476], ["H", 0.1667, 0.1667, 0.3476], ["H", 0.3333, 0.5, 0.3476], ["H", 0.5, 0.8333, 0.3476], ["H", 0.5, 0.3333, 0.3476], ["H", 0.6667, 0.6667, 0.3476], ["H", 0.8333, 0.0, 0.3476], ["H", 0.6667, 0.1667, 0.3476], ["H", 0.8333, 0.5, 0.3476], ["H", 0.0, 0.8333, 0.3476], ["H", 0.0, 0.3333, 0.3476], ["Si", 0.0035, 0.5008, 0.0005], ["Si", 0.1652, 0.8334, 0.9996], ["Si", 0.0038, 0.0019, 0.0019], ["Si", 0.1684, 0.3342, 0.0009], ["Si", 0.3358, 0.6698, 0.9998], ["Si", 0.3347, 0.1645, 0.9996], ["Si", 0.4997, 0.5035, 0.9998], ["Si", 0.6654, 0.8353, 0.0002], ["Si", 0.4986, 0.0061, 0.0006], ["Si", 0.6712, 0.3415, 0.9976], ["Si", 0.8342, 0.671, 0.0016], ["Si", 0.8379, 0.1701, 0.9997], ["C", 0.1684, 0.6688, 0.0133], ["C", 0.3307, 0.9991, 0.0147], ["C", 0.1703, 0.1687, 0.0143], ["C", 0.3335, 0.5018, 0.0142], ["C", 0.5007, 0.8386, 0.0139], ["C", 0.5018, 0.3355, 0.0124], ["C", 0.6663, 0.6685, 0.0144], ["C", 0.8346, 0.0014, 0.0133], ["C", 0.6701, 0.1726, 0.0126], ["C", 0.8361, 0.5032, 0.0133], ["C", 0.0014, 0.835, 0.0152], ["C", 0.0025, 0.3348, 0.0147], ["Si", 0.1672, 0.6672, 0.0557], ["Si", 0.3324, 0.9995, 0.0562], ["Si", 0.1677, 0.1671, 0.0562], ["Si", 0.3333, 0.5003, 0.056], ["Si", 0.4999, 0.8343, 0.0559], ["Si", 0.5005, 0.3336, 0.0553], ["Si", 0.6663, 0.6669, 0.0562], ["Si", 0.8332, 0.0001, 0.0559], ["Si", 0.6674, 0.1683, 0.0554], ["Si", 0.8334, 0.5, 0.0558], ["Si", 0.0005, 0.8336, 0.0566], ["Si", 0.0005, 0.3336, 0.0563], ["C", 0.1667, 0.5, 0.0699], ["C", 0.3333, 0.8333, 0.0699], ["C", 0.1667, 1.0, 0.0699], ["C", 0.3333, 0.3333, 0.0699], ["C", 0.5, 0.6667, 0.0699], ["C", 0.5, 0.1667, 0.0699], ["C", 0.6667, 0.5, 0.0699], ["C", 0.8333, 0.8333, 0.0699], ["C", 0.6667, 1.0, 0.0699], ["C", 0.8333, 0.3333, 0.0699], ["C", 0.0, 0.6667, 0.0699], ["C", 0.0, 0.1667, 0.0699], ["Si", 0.1667, 0.5, 0.112], ["Si", 0.3333, 0.8333, 0.112], ["Si", 0.1667, 1.0, 0.112], ["Si", 0.3333, 0.3333, 0.112], ["Si", 0.5, 0.6667, 0.112], ["Si", 0.5, 0.1667, 0.112], ["Si", 0.6667, 0.5, 0.112], ["Si", 0.8333, 0.8333, 0.112], ["Si", 0.6667, 1.0, 0.112], ["Si", 0.8333, 0.3333, 0.112], ["Si", 0.0, 0.6667, 0.112], ["Si", 0.0, 0.1667, 0.112], ["C", 0.1667, 0.6667, 0.126], ["C", 0.3333, 0.0, 0.126], ["C", 0.1667, 0.1667, 0.126], ["C", 0.3333, 0.5, 0.126], ["C", 0.5, 0.8333, 0.126], ["C", 0.5, 0.3333, 0.126], ["C", 0.6667, 0.6667, 0.126], ["C", 0.8333, 0.0, 0.126], ["C", 0.6667, 0.1667, 0.126], ["C", 0.8333, 0.5, 0.126], ["C", 0.0, 0.8333, 0.126], ["C", 0.0, 0.3333, 0.126], ["Si", 0.1667, 0.6667, 0.168], ["Si", 0.3333, 0.0, 0.168], ["Si", 0.1667, 0.1667, 0.168], ["Si", 0.3333, 0.5, 0.168], ["Si", 0.5, 0.8333, 0.168], ["Si", 0.5, 0.3333, 0.168], ["Si", 0.6667, 0.6667, 0.168], ["Si", 0.8333, 0.0, 0.168], ["Si", 0.6667, 0.1667, 0.168], ["Si", 0.8333, 0.5, 0.168], ["Si", 0.0, 0.8333, 0.168], ["Si", 0.0, 0.3333, 0.168], ["C", 1.0, 0.5, 0.1818], ["C", 0.1667, 0.8333, 0.1818], ["C", 0.0, 0.0, 0.1818], ["C", 0.1667, 0.3333, 0.1818], ["C", 0.3333, 0.6667, 0.1818], ["C", 0.3333, 0.1667, 0.1818], ["C", 0.5, 0.5, 0.1818], ["C", 0.6667, 0.8333, 0.1818], ["C", 0.5, 1.0, 0.1818], ["C", 0.6667, 0.3333, 0.1818], ["C", 0.8333, 0.6667, 0.1818], ["C", 0.8333, 0.1667, 0.1818], ["Si", 1.0, 0.5, 0.224], ["Si", 0.1667, 0.8333, 0.224], ["Si", 0.0, 0.0, 0.224], ["Si", 0.1667, 0.3333, 0.224], ["Si", 0.3333, 0.6667, 0.224], ["Si", 0.3333, 0.1667, 0.224], ["Si", 0.5, 0.5, 0.224], ["Si", 0.6667, 0.8333, 0.224], ["Si", 0.5, 1.0, 0.224], ["Si", 0.6667, 0.3333, 0.224], ["Si", 0.8333, 0.6667, 0.224], ["Si", 0.8333, 0.1667, 0.224], ["C", 0.1667, 0.6667, 0.238], ["C", 0.3333, 0.0, 0.238], ["C", 0.1667, 0.1667, 0.238], ["C", 0.3333, 0.5, 0.238], ["C", 0.5, 0.8333, 0.238], ["C", 0.5, 0.3333, 0.238], ["C", 0.6667, 0.6667, 0.238], ["C", 0.8333, 0.0, 0.238], ["C", 0.6667, 0.1667, 0.238], ["C", 0.8333, 0.5, 0.238], ["C", 0.0, 0.8333, 0.238], ["C", 0.0, 0.3333, 0.238], ["H", 0.1667, 0.6667, 0.2618], ["H", 0.3333, 0.0, 0.2618], ["H", 0.1667, 0.1667, 0.2618], ["H", 0.3333, 0.5, 0.2618], ["H", 0.5, 0.8333, 0.2618], ["H", 0.5, 0.3333, 0.2618], ["H", 0.6667, 0.6667, 0.2618], ["H", 0.8333, 0.0, 0.2618], ["H", 0.6667, 0.1667, 0.2618], ["H", 0.8333, 0.5, 0.2618], ["H", 0.0, 0.8333, 0.2618], ["H", 0.0, 0.3333, 0.2618], ["N", 0.1479, 0.832, 0.6475], ["Ti", 0.5058, 0.6876, 0.6682], ["O", 0.7401, 0.51, 0.9154], ["O", 0.0279, 0.1144, 0.9154], ["O", 0.2732, 0.9274, 0.7927], ["O", 0.6963, 0.7588, 0.8083], ["O", 0.7868, 0.0397, 0.7015], ["O", 0.6592, 0.3437, 0.6461], ["O", 0.2116, 0.3319, 0.739], ["O", 0.219, 0.622, 0.85], ["O", 0.2377, 0.0973, 0.7514], ["O", 0.5484, 0.7117, 0.8522], ["O", 0.7428, 0.6555, 0.8505], ["B", 0.4201, 0.0876, 0.9482], ["O", 0.3653, 0.6463, 0.9055], ["Ti", 0.5047, 0.6732, 0.9428], ["O", 0.0714, 0.0482, 0.8681], ["O", 0.4922, 0.0038, 0.646], ["B", 0.6699, 0.5688, 0.7054], ["O", 0.9879, 0.8263, 0.6876], ["O", 0.2964, 0.297, 0.9089], ["Ti", 0.1482, 0.2648, 0.8821], ["O", 0.8265, 0.988, 0.8823], ["O", 0.3158, 0.1733, 0.6474], ["Ti", 0.8503, 0.2989, 0.7188], ["Ti", 0.1039, 0.9208, 0.7186], ["B", 0.6657, 0.3401, 0.676], ["O", 0.746, 0.0017, 0.812], ["O", 0.502, 0.863, 0.6889], ["O", 0.3494, 0.6703, 0.9638], ["O", 0.7431, 0.6169, 0.7317], ["B", 0.1715, 0.001, 0.866], ["B", 0.1125, 0.0839, 0.7643], ["O", 0.2206, 0.3815, 0.8522], ["B", 0.178, 0.8932, 0.8152], ["O", 0.8152, 0.1458, 0.6455], ["O", 0.6079, 0.1767, 0.8], ["Ti", 0.3516, 0.2838, 0.7344], ["O", 0.4746, 0.0219, 0.7594], ["B", 0.004, 0.7875, 0.6597], ["N", 0.3352, 0.149, 0.9609], ["Ti", 0.7565, 0.6668, 0.8954], ["O", 0.8588, 0.1829, 0.9637], ["B", 0.0614, 0.2357, 0.8004], ["O", 0.034, 0.3338, 0.8099], ["O", 0.9286, 0.496, 0.8423], ["Ti", 0.066, 0.4323, 0.8466], ["B", 0.954, 0.9917, 0.8942], ["O", 0.9963, 0.9949, 0.7447], ["Ti", 0.8433, 0.0302, 0.7398], ["O", 0.955, 0.2339, 0.8666], ["Ti", 0.8743, 0.6106, 0.8238], ["O", 0.1647, 0.3196, 0.964], ["O", 0.8421, 0.6893, 0.9651], ["Ti", 0.6215, 0.0542, 0.8265], ["O", 0.7884, 0.5258, 0.7897], ["O", 0.0384, 0.5183, 0.6467], ["N", 0.0958, 0.1424, 0.7908], ["O", 0.7003, 0.1062, 0.8635], ["B", 0.3559, 0.9853, 0.8977], ["O", 0.007, 0.4872, 0.964], ["O", 0.7086, 0.8958, 0.765], ["O", 0.98, 0.0213, 0.6439], ["Ti", 0.6495, 0.0324, 0.6732], ["B", 0.1679, 0.5977, 0.6623], ["O", 0.4934, 0.5402, 0.6445], ["B", 0.2384, 0.5373, 0.9065], ["O", 0.4566, 0.8838, 0.8287], ["O", 0.4991, 0.5233, 0.9635], ["O", 0.279, 0.9569, 0.7022], ["O", 0.2936, 0.779, 0.7547], ["B", 0.5842, 0.1505, 0.7699], ["O", 0.6786, 0.3671, 0.9612], ["O", 0.387, 0.8911, 0.8848], ["Ti", 0.0128, 0.1818, 0.6685], ["O", 0.1472, 0.3197, 0.6446], ["B", 0.2843, 0.1914, 0.6761], ["O", 0.2223, 0.9829, 0.8397], ["O", 0.6796, 0.2251, 0.6889], ["O", 0.1459, 0.8274, 0.9628], ["O", 0.0577, 0.7712, 0.7413], ["Ti", 0.3076, 0.8485, 0.6756], ["B", 0.6569, 0.7122, 0.8372], ["Ti", 0.9623, 0.3391, 0.9386], ["O", 0.65, 0.8419, 0.646], ["O", 0.3955, 0.2665, 0.6957], ["B", 0.0957, 0.3505, 0.7455], ["O", 0.899, 0.4795, 0.7301], ["B", 0.7146, 0.8831, 0.7948], ["O", 0.2275, 0.9877, 0.8924], ["Ti", 0.1987, 0.1947, 0.9406], ["O", 0.0207, 0.0003, 0.965], ["O", 0.5884, 0.6285, 0.6965], ["Ti", 0.1314, 0.6453, 0.7336], ["Ti", 0.7251, 0.4616, 0.7524], ["O", 0.81, 0.337, 0.9216], ["O", 0.4425, 0.0842, 0.9184], ["N", 0.1102, 0.4182, 0.9054], ["Ti", 0.9891, 0.8335, 0.9452], ["O", 0.4857, 0.027, 0.9649], ["N", 0.9266, 0.8437, 0.9062], ["Ti", 0.4007, 0.7594, 0.8599], ["O", 0.8726, 0.6974, 0.6453], ["O", 0.1468, 0.1406, 0.6885], ["B", 0.3444, 0.9065, 0.7692], ["O", 0.6479, 0.8234, 0.9639], ["O", 0.5181, 0.3799, 0.7536], ["B", 0.8254, 0.1068, 0.8708], ["O", 0.6801, 0.253, 0.75], ["N", 0.3126, 0.6606, 0.6481], ["O", 0.6176, 0.6844, 0.9102], ["N", 0.1797, 0.6561, 0.6921], ["O", 0.6745, 0.4493, 0.6935], ["N", 0.9431, 0.2281, 0.7474], ["B", 0.7399, 0.4052, 0.933], ["O", 0.0392, 0.775, 0.8156], ["O", 0.9823, 0.3123, 0.6915], ["O", 0.1277, 0.4879, 0.751]]}, "structure_after_r2scan": {"lattice_angstrom": [[9.228, 5.328, 0.0], [-9.228, 5.328, 0.0], [0.0, 0.0, 44.971]], "sites_fractional": [["Si", 0.0069, 0.5012, 0.61], ["Si", 0.1639, 0.8327, 0.6098], ["Si", 0.9964, 0.001, 0.6083], ["Si", 0.1646, 0.3303, 0.6077], ["Si", 0.3293, 0.6639, 0.6091], ["Si", 0.3294, 0.1668, 0.6108], ["Si", 0.4986, 0.504, 0.6091], ["Si", 0.666, 0.8339, 0.6087], ["Si", 0.4967, 0.999, 0.6093], ["Si", 0.666, 0.334, 0.6103], ["Si", 0.8414, 0.6716, 0.6098], ["Si", 0.8292, 0.1619, 0.6088], ["C", 0.1665, 0.6679, 0.5947], ["C", 0.332, 0.0013, 0.5965], ["C", 0.1662, 0.1655, 0.5947], ["C", 0.3308, 0.4986, 0.5948], ["C", 0.498, 0.8321, 0.5956], ["C", 0.4986, 0.3344, 0.597], ["C", 0.6702, 0.668, 0.5962], ["C", 0.8296, 0.9983, 0.5942], ["C", 0.6642, 0.1666, 0.596], ["C", 0.8357, 0.4999, 0.5972], ["C", 0.0012, 0.8366, 0.5946], ["C", 0.9968, 0.3306, 0.5955], ["Si", 0.1666, 0.6669, 0.5533], ["Si", 0.3327, 0.0002, 0.5539], ["Si", 0.1669, 0.1661, 0.5532], ["Si", 0.3326, 0.4996, 0.5532], ["Si", 0.4993, 0.833, 0.5535], ["Si", 0.4994, 0.3333, 0.5541], ["Si", 0.6679, 0.6672, 0.5537], ["Si", 0.8323, 0.9993, 0.5529], ["Si", 0.6662, 0.1665, 0.5537], ["Si", 0.8341, 0.5, 0.5542], ["Si", 0.0004, 0.8341, 0.5533], ["Si", 0.999, 0.3328, 0.5534], ["C", 0.1667, 0.5, 0.5395], ["C", 0.3333, 0.8333, 0.5395], ["C", 0.1667, 1.0, 0.5395], ["C", 0.3333, 0.3333, 0.5395], ["C", 0.5, 0.6667, 0.5395], ["C", 0.5, 0.1667, 0.5395], ["C", 0.6667, 0.5, 0.5395], ["C", 0.8333, 0.8333, 0.5395], ["C", 0.6667, 1.0, 0.5395], ["C", 0.8333, 0.3333, 0.5395], ["C", 0.0, 0.6667, 0.5395], ["C", 0.0, 0.1667, 0.5395], ["Si", 0.1667, 0.5, 0.4974], ["Si", 0.3333, 0.8333, 0.4974], ["Si", 0.1667, 1.0, 0.4974], ["Si", 0.3333, 0.3333, 0.4974], ["Si", 0.5, 0.6667, 0.4974], ["Si", 0.5, 0.1667, 0.4974], ["Si", 0.6667, 0.5, 0.4974], ["Si", 0.8333, 0.8333, 0.4974], ["Si", 0.6667, 1.0, 0.4974], ["Si", 0.8333, 0.3333, 0.4974], ["Si", 0.0, 0.6667, 0.4974], ["Si", 0.0, 0.1667, 0.4974], ["C", 0.1667, 0.6667, 0.4834], ["C", 0.3333, 0.0, 0.4834], ["C", 0.1667, 0.1667, 0.4834], ["C", 0.3333, 0.5, 0.4834], ["C", 0.5, 0.8333, 0.4834], ["C", 0.5, 0.3333, 0.4834], ["C", 0.6667, 0.6667, 0.4834], ["C", 0.8333, 0.0, 0.4834], ["C", 0.6667, 0.1667, 0.4834], ["C", 0.8333, 0.5, 0.4834], ["C", 0.0, 0.8333, 0.4834], ["C", 0.0, 0.3333, 0.4834], ["Si", 0.1667, 0.6667, 0.4414], ["Si", 0.3333, 0.0, 0.4414], ["Si", 0.1667, 0.1667, 0.4414], ["Si", 0.3333, 0.5, 0.4414], ["Si", 0.5, 0.8333, 0.4414], ["Si", 0.5, 0.3333, 0.4414], ["Si", 0.6667, 0.6667, 0.4414], ["Si", 0.8333, 0.0, 0.4414], ["Si", 0.6667, 0.1667, 0.4414], ["Si", 0.8333, 0.5, 0.4414], ["Si", 0.0, 0.8333, 0.4414], ["Si", 0.0, 0.3333, 0.4414], ["C", 1.0, 0.5, 0.4275], ["C", 0.1667, 0.8333, 0.4275], ["C", 0.0, 0.0, 0.4275], ["C", 0.1667, 0.3333, 0.4275], ["C", 0.3333, 0.6667, 0.4275], ["C", 0.3333, 0.1667, 0.4275], ["C", 0.5, 0.5, 0.4275], ["C", 0.6667, 0.8333, 0.4275], ["C", 0.5, 1.0, 0.4275], ["C", 0.6667, 0.3333, 0.4275], ["C", 0.8333, 0.6667, 0.4275], ["C", 0.8333, 0.1667, 0.4275], ["Si", 1.0, 0.5, 0.3854], ["Si", 0.1667, 0.8333, 0.3854], ["Si", 0.0, 0.0, 0.3854], ["Si", 0.1667, 0.3333, 0.3854], ["Si", 0.3333, 0.6667, 0.3854], ["Si", 0.3333, 0.1667, 0.3854], ["Si", 0.5, 0.5, 0.3854], ["Si", 0.6667, 0.8333, 0.3854], ["Si", 0.5, 1.0, 0.3854], ["Si", 0.6667, 0.3333, 0.3854], ["Si", 0.8333, 0.6667, 0.3854], ["Si", 0.8333, 0.1667, 0.3854], ["C", 0.1667, 0.6667, 0.3714], ["C", 0.3333, 0.0, 0.3714], ["C", 0.1667, 0.1667, 0.3714], ["C", 0.3333, 0.5, 0.3714], ["C", 0.5, 0.8333, 0.3714], ["C", 0.5, 0.3333, 0.3714], ["C", 0.6667, 0.6667, 0.3714], ["C", 0.8333, 0.0, 0.3714], ["C", 0.6667, 0.1667, 0.3714], ["C", 0.8333, 0.5, 0.3714], ["C", 0.0, 0.8333, 0.3714], ["C", 0.0, 0.3333, 0.3714], ["H", 0.1667, 0.6667, 0.3476], ["H", 0.3333, 0.0, 0.3476], ["H", 0.1667, 0.1667, 0.3476], ["H", 0.3333, 0.5, 0.3476], ["H", 0.5, 0.8333, 0.3476], ["H", 0.5, 0.3333, 0.3476], ["H", 0.6667, 0.6667, 0.3476], ["H", 0.8333, 0.0, 0.3476], ["H", 0.6667, 0.1667, 0.3476], ["H", 0.8333, 0.5, 0.3476], ["H", 0.0, 0.8333, 0.3476], ["H", 0.0, 0.3333, 0.3476], ["Si", 0.0033, 0.4982, 0.9999], ["Si", 0.1639, 0.8301, 0.9998], ["Si", 0.0018, 0.9986, 0.0021], ["Si", 0.1675, 0.3313, 0.0004], ["Si", 0.3357, 0.6679, 0.9995], ["Si", 0.3347, 0.161, 0.9999], ["Si", 0.4998, 0.5012, 0.0001], ["Si", 0.6649, 0.8332, 0.0007], ["Si", 0.4975, 0.0017, 0.0002], ["Si", 0.6693, 0.3379, 0.9976], ["Si", 0.8329, 0.6676, 0.0016], ["Si", 0.837, 0.1678, 0.9991], ["C", 0.1677, 0.6659, 0.0132], ["C", 0.3305, 0.9958, 0.0148], ["C", 0.1697, 0.1662, 0.0142], ["C", 0.3327, 0.4993, 0.0139], ["C", 0.5, 0.8361, 0.0141], ["C", 0.5012, 0.3331, 0.0125], ["C", 0.6661, 0.6663, 0.0146], ["C", 0.834, 0.0001, 0.0134], ["C", 0.6687, 0.1694, 0.0121], ["C", 0.8355, 0.5002, 0.0131], ["C", 0.0001, 0.832, 0.0153], ["C", 0.0018, 0.3324, 0.0143], ["Si", 0.167, 0.6666, 0.0556], ["Si", 0.3323, 0.9987, 0.0562], ["Si", 0.1677, 0.1668, 0.0561], ["Si", 0.3329, 0.4998, 0.0558], ["Si", 0.4996, 0.8339, 0.0559], ["Si", 0.5004, 0.3332, 0.0553], ["Si", 0.6663, 0.6664, 0.0562], ["Si", 0.833, 1.0, 0.0558], ["Si", 0.6672, 0.1675, 0.0551], ["Si", 0.8335, 0.4995, 0.0556], ["Si", 0.0003, 0.833, 0.0566], ["Si", 0.0004, 0.3332, 0.056], ["C", 0.1667, 0.5, 0.0699], ["C", 0.3333, 0.8333, 0.0699], ["C", 0.1667, 1.0, 0.0699], ["C", 0.3333, 0.3333, 0.0699], ["C", 0.5, 0.6667, 0.0699], ["C", 0.5, 0.1667, 0.0699], ["C", 0.6667, 0.5, 0.0699], ["C", 0.8333, 0.8333, 0.0699], ["C", 0.6667, 1.0, 0.0699], ["C", 0.8333, 0.3333, 0.0699], ["C", 0.0, 0.6667, 0.0699], ["C", 0.0, 0.1667, 0.0699], ["Si", 0.1667, 0.5, 0.112], ["Si", 0.3333, 0.8333, 0.112], ["Si", 0.1667, 1.0, 0.112], ["Si", 0.3333, 0.3333, 0.112], ["Si", 0.5, 0.6667, 0.112], ["Si", 0.5, 0.1667, 0.112], ["Si", 0.6667, 0.5, 0.112], ["Si", 0.8333, 0.8333, 0.112], ["Si", 0.6667, 1.0, 0.112], ["Si", 0.8333, 0.3333, 0.112], ["Si", 0.0, 0.6667, 0.112], ["Si", 0.0, 0.1667, 0.112], ["C", 0.1667, 0.6667, 0.126], ["C", 0.3333, 0.0, 0.126], ["C", 0.1667, 0.1667, 0.126], ["C", 0.3333, 0.5, 0.126], ["C", 0.5, 0.8333, 0.126], ["C", 0.5, 0.3333, 0.126], ["C", 0.6667, 0.6667, 0.126], ["C", 0.8333, 0.0, 0.126], ["C", 0.6667, 0.1667, 0.126], ["C", 0.8333, 0.5, 0.126], ["C", 0.0, 0.8333, 0.126], ["C", 0.0, 0.3333, 0.126], ["Si", 0.1667, 0.6667, 0.168], ["Si", 0.3333, 0.0, 0.168], ["Si", 0.1667, 0.1667, 0.168], ["Si", 0.3333, 0.5, 0.168], ["Si", 0.5, 0.8333, 0.168], ["Si", 0.5, 0.3333, 0.168], ["Si", 0.6667, 0.6667, 0.168], ["Si", 0.8333, 0.0, 0.168], ["Si", 0.6667, 0.1667, 0.168], ["Si", 0.8333, 0.5, 0.168], ["Si", 0.0, 0.8333, 0.168], ["Si", 0.0, 0.3333, 0.168], ["C", 1.0, 0.5, 0.1818], ["C", 0.1667, 0.8333, 0.1818], ["C", 0.0, 0.0, 0.1818], ["C", 0.1667, 0.3333, 0.1818], ["C", 0.3333, 0.6667, 0.1818], ["C", 0.3333, 0.1667, 0.1818], ["C", 0.5, 0.5, 0.1818], ["C", 0.6667, 0.8333, 0.1818], ["C", 0.5, 1.0, 0.1818], ["C", 0.6667, 0.3333, 0.1818], ["C", 0.8333, 0.6667, 0.1818], ["C", 0.8333, 0.1667, 0.1818], ["Si", 1.0, 0.5, 0.224], ["Si", 0.1667, 0.8333, 0.224], ["Si", 0.0, 0.0, 0.224], ["Si", 0.1667, 0.3333, 0.224], ["Si", 0.3333, 0.6667, 0.224], ["Si", 0.3333, 0.1667, 0.224], ["Si", 0.5, 0.5, 0.224], ["Si", 0.6667, 0.8333, 0.224], ["Si", 0.5, 1.0, 0.224], ["Si", 0.6667, 0.3333, 0.224], ["Si", 0.8333, 0.6667, 0.224], ["Si", 0.8333, 0.1667, 0.224], ["C", 0.1667, 0.6667, 0.238], ["C", 0.3333, 0.0, 0.238], ["C", 0.1667, 0.1667, 0.238], ["C", 0.3333, 0.5, 0.238], ["C", 0.5, 0.8333, 0.238], ["C", 0.5, 0.3333, 0.238], ["C", 0.6667, 0.6667, 0.238], ["C", 0.8333, 0.0, 0.238], ["C", 0.6667, 0.1667, 0.238], ["C", 0.8333, 0.5, 0.238], ["C", 0.0, 0.8333, 0.238], ["C", 0.0, 0.3333, 0.238], ["H", 0.1667, 0.6667, 0.2618], ["H", 0.3333, 0.0, 0.2618], ["H", 0.1667, 0.1667, 0.2618], ["H", 0.3333, 0.5, 0.2618], ["H", 0.5, 0.8333, 0.2618], ["H", 0.5, 0.3333, 0.2618], ["H", 0.6667, 0.6667, 0.2618], ["H", 0.8333, 0.0, 0.2618], ["H", 0.6667, 0.1667, 0.2618], ["H", 0.8333, 0.5, 0.2618], ["H", 0.0, 0.8333, 0.2618], ["H", 0.0, 0.3333, 0.2618], ["N", 0.1513, 0.8245, 0.6479], ["Ti", 0.5143, 0.6802, 0.6693], ["O", 0.7062, 0.4889, 0.9145], ["O", 0.043, 0.0651, 0.9137], ["O", 0.2999, 0.8852, 0.791], ["O", 0.6965, 0.7129, 0.8067], ["O", 0.7855, 0.0242, 0.7021], ["O", 0.6627, 0.3324, 0.6465], ["O", 0.2242, 0.2998, 0.7429], ["O", 0.2438, 0.5872, 0.8539], ["O", 0.2428, 0.0614, 0.7527], ["O", 0.5755, 0.6649, 0.8552], ["O", 0.7696, 0.6229, 0.848], ["B", 0.4012, 0.0611, 0.948], ["O", 0.3628, 0.583, 0.9074], ["Ti", 0.5073, 0.6698, 0.9436], ["O", 0.0992, 0.9982, 0.8682], ["O", 0.4942, 0.9934, 0.6463], ["B", 0.6744, 0.5525, 0.7068], ["O", 0.9926, 0.8109, 0.6893], ["O", 0.3011, 0.2717, 0.9103], ["Ti", 0.167, 0.2122, 0.8802], ["O", 0.8495, 0.943, 0.8782], ["O", 0.323, 0.1694, 0.6473], ["Ti", 0.8558, 0.272, 0.7195], ["Ti", 0.1083, 0.8837, 0.7214], ["B", 0.6723, 0.3277, 0.6764], ["O", 0.7503, 0.9553, 0.8127], ["O", 0.5053, 0.8482, 0.6888], ["O", 0.351, 0.6706, 0.9635], ["O", 0.7419, 0.5902, 0.7339], ["B", 0.187, 0.9373, 0.8637], ["B", 0.1172, 0.0484, 0.7656], ["O", 0.2459, 0.3472, 0.8537], ["B", 0.208, 0.8548, 0.8139], ["O", 0.8194, 0.1393, 0.6455], ["O", 0.6179, 0.1312, 0.8009], ["Ti", 0.3603, 0.2486, 0.7364], ["O", 0.5002, 0.9841, 0.7582], ["B", 0.0079, 0.7785, 0.6605], ["N", 0.3312, 0.1376, 0.9613], ["Ti", 0.7401, 0.65, 0.8939], ["O", 0.8584, 0.1815, 0.9628], ["B", 0.0838, 0.2064, 0.8022], ["O", 0.0695, 0.3148, 0.8105], ["O", 0.9505, 0.457, 0.8433], ["Ti", 0.0902, 0.398, 0.8492], ["B", 0.9727, 0.9442, 0.892], ["O", 0.0025, 0.9622, 0.7455], ["Ti", 0.8492, 0.9978, 0.7389], ["O", 0.9811, 0.1861, 0.8629], ["Ti", 0.9014, 0.5748, 0.8246], ["O", 0.1616, 0.313, 0.9635], ["O", 0.8404, 0.682, 0.965], ["Ti", 0.633, 0.0121, 0.8283], ["O", 0.8074, 0.4938, 0.7909], ["O", 0.0407, 0.5089, 0.6461], ["N", 0.1011, 0.1013, 0.7926], ["O", 0.727, 0.0727, 0.8637], ["B", 0.3501, 0.9149, 0.8997], ["O", 0.0096, 0.4849, 0.9633], ["O", 0.7185, 0.8618, 0.7646], ["O", 0.9844, 0.0134, 0.6439], ["Ti", 0.655, 0.0199, 0.6727], ["B", 0.1708, 0.5842, 0.6615], ["O", 0.4962, 0.5348, 0.6446], ["B", 0.2314, 0.4825, 0.9066], ["O", 0.4701, 0.8419, 0.8349], ["O", 0.5004, 0.5191, 0.9637], ["O", 0.2835, 0.9333, 0.7036], ["O", 0.3148, 0.7425, 0.7515], ["B", 0.6009, 0.1136, 0.7705], ["O", 0.672, 0.358, 0.9611], ["O", 0.427, 0.8483, 0.8939], ["Ti", 0.0235, 0.1758, 0.6675], ["O", 0.1529, 0.3167, 0.6441], ["B", 0.2924, 0.1815, 0.6764], ["O", 0.251, 0.9539, 0.8366], ["O", 0.6872, 0.2133, 0.689], ["O", 0.1435, 0.822, 0.9631], ["O", 0.0659, 0.734, 0.7437], ["Ti", 0.3119, 0.8344, 0.6748], ["B", 0.6757, 0.6693, 0.8359], ["Ti", 0.9573, 0.3361, 0.9378], ["O", 0.6537, 0.8364, 0.6462], ["O", 0.4019, 0.2382, 0.6972], ["B", 0.1034, 0.3145, 0.7462], ["O", 0.8983, 0.4519, 0.7303], ["B", 0.7202, 0.8408, 0.7943], ["O", 0.2159, 0.8703, 0.8862], ["Ti", 0.1939, 0.1788, 0.9423], ["O", 0.0162, 0.9943, 0.9655], ["O", 0.6004, 0.6197, 0.6971], ["Ti", 0.1424, 0.6151, 0.7327], ["Ti", 0.7344, 0.4348, 0.7535], ["O", 0.8068, 0.3398, 0.9209], ["O", 0.3891, 0.0328, 0.9181], ["N", 0.0963, 0.3739, 0.9032], ["Ti", 0.9875, 0.8254, 0.9453], ["O", 0.4802, 0.0147, 0.9642], ["N", 0.9299, 0.7967, 0.9049], ["Ti", 0.4254, 0.7157, 0.8654], ["O", 0.8764, 0.6941, 0.6456], ["O", 0.1571, 0.142, 0.6879], ["B", 0.3693, 0.8666, 0.7672], ["O", 0.65, 0.8222, 0.9647], ["O", 0.5271, 0.3419, 0.7555], ["B", 0.85, 0.0648, 0.8684], ["O", 0.6936, 0.2238, 0.7517], ["N", 0.3166, 0.6553, 0.6479], ["O", 0.6336, 0.7078, 0.9122], ["N", 0.182, 0.6384, 0.6916], ["O", 0.6788, 0.4356, 0.6938], ["N", 0.952, 0.1925, 0.7472], ["B", 0.726, 0.3964, 0.9326], ["O", 0.0699, 0.7344, 0.8157], ["O", 0.9882, 0.298, 0.6919], ["O", 0.1296, 0.4517, 0.7484]]}, "definitions": "The barrier for holes is the channel's valence edge less the insulator's, and that for electrons is the insulator's conduction edge less the channel's. By our own rule, the glass's valence edge passes over one filled level for every 20 anions, which in oxides usually puts it 0.2 to 0.7 eV under the highest, and with nitrogen can put it further. Its conduction edge passes over up to as many empty levels that are spread over fewer than ten atoms.", "run_times": ["r²SCAN and HSE06 on the channel's crystal (8 atoms): 8 s on 16 vCPUs (Intel Xeon).", "melt, quench and vibrations of the glass with PET-MAD, 6 runs (117 atoms): 2,244 to 2,780 s each on 4 vCPUs (AMD EPYC).", "r²SCAN relaxation of the glass in the DFT code, 6 runs (117 atoms): 202 to 978 s each on 16 vCPUs (AMD EPYC, Intel Xeon).", "levels of the glass in the DFT code, once with HSE06 and twice with dielectric-dependent PBE0, 6 runs (117 atoms): 269 to 354 s each on 16 vCPUs (AMD EPYC).", "melt and quench of the insulator on the channel with PET-MAD, 10 runs (286 atoms): 1,189 to 1,949 s each on 16 vCPUs (AMD EPYC).", "r²SCAN relaxation of the stack in the DFT code, 10 runs (382 atoms): 259 to 404 s each on 16 vCPUs (AMD EPYC, Intel Xeon)."]}